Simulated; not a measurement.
{"material": "amorphous Si₃₉Al₃₆B₂₅ oxide", "family": "silicate glasses and oxynitrides", "design": {"base": "Si", "second": "B", "second_percent": 25, "third": "Al", "third_percent": 36, "fourth": null, "fourth_percent": 0, "nitrogen": 0}, "nominal_atomic_percent": {"Al": 13.36, "B": 9.28, "O": 62.89, "Si": 14.47}, "method": "One cell of this glass, which learned potentials quenched from the melt and DFT then relaxed. One cell's values scatter about the glass's. Springs kept the hot anions from pairing. So fast a quench leaves more disorder than a real glass has, and the composition may really crystallise or unmix. VASP then calculated the cells in r²SCAN+rVV10 at one k-point, without spin. A cell counts as relaxed if no force is over 0.15 eV/Å. A learned potential proposes how the ions follow a strain or a field, and directions in which it slides are pinned. That can leave one cell's modulus a fifth too high. The moduli are Voigt's averages, an upper bound. Neighbours are counted within 1.32 times the cation's usual distance to its three nearest anions, and their means are over the cations. The mean bond length averages each kind of bond's median. The formation energy is from the elements' crystals and molecules, whose runs had their own cutoff and k-meshes, with no correction. The electrons' responses are plain r²SCAN's. The spectrum is of independent electrons on a finer mesh, with the empty bands raised by HSE06's shift. Tauc's line is fitted where α is 30,000 to 200,000 per cm, and no gap is given where it ends well below the cells' lowest transitions. The index is at 633 nm, from ε∞ in a finite field, with that spectrum's dispersion.", "check_against_measurements": {"summary": "Against measurements on dense films and bulk glasses of oxides and oxynitrides, this method's mean error, and its root-mean-square error in a change, were: density 1% low and 5% (45 cases); Young's modulus 18% low and 21% (29 cases); index 1% high and 3% (34 cases); dielectric constant κ 3% low and 37% (76 cases); Tauc gap 13% low and 23% (31 cases, and 1 with no value). Over amorphous materials of all sorts, they were 1% high and 2% for 50 bond lengths, and 1% high and 13% for 53 coordination numbers. No formation energy or thermal conductivity was compared.", "properties": {"density": {"bar": "met", "least_change_taken_as_resolved": "12%"}, "Young's modulus": {"bar": "missed, with an error in a change of 21% (23% among films), against a bar of 11% and 64% for predicting no change", "least_change_taken_as_resolved": "26%"}, "refractive index": {"bar": "missed, with an error in a change of 4.1% among films, against a bar of 3.5% and 19% for predicting no change", "least_change_taken_as_resolved": "7%"}, "dielectric constant κ": {"bar": "missed, with an error in a change of 37% (45% among films), against a bar of 15% and 90% for predicting no change", "least_change_taken_as_resolved": "57%"}, "Tauc gap": {"bar": "missed, with an error in a change of 23%, against a bar of 9% and 39% for predicting no change", "least_change_taken_as_resolved": "26%"}, "mean bond length": {"bar": "missed, with an error in a change of 2.7% among films, against a bar of 2% and 22% for predicting no change", "least_change_taken_as_resolved": "4%"}, "mean coordination number": {"bar": "missed, with an error in a change of 13% (15% among films), against a bar of 10% and 69% for predicting no change", "least_change_taken_as_resolved": "17%"}}}, "atoms_in_the_cell": {"Al": 13, "B": 9, "O": 61, "Si": 14}, "density_g_per_cm3": 2.243, "youngs_modulus_gpa": 54.557, "mean_coordination": 3.806, "mean_bond_length_angstrom": 1.63, "formation_energy_ev_per_atom": -2.89, "static_dielectric_constant": 4.685, "refractive_index": 1.498, "tauc_gap_ev": 6.569, "bulk_modulus_gpa": 33.784, "shear_modulus_gpa": 22.162, "electronic_dielectric_constant": 2.218, "hse06_gap_between_levels_at_gamma_ev": 5.693, "failures": [], "structure_from_the_learned_potential": {"cubic_cell_side_angstrom": 11.06, "positions_angstrom": {"Al": [[1.783, 6.719, 2.366], [10.683, 4.915, 1.057], [3.367, 9.892, 5.913], [10.392, 8.653, 9.579], [2.797, 0.625, 0.703], [6.176, 7.474, 1.483], [2.436, 4.407, 3.742], [8.157, 0.795, 7.42], [4.822, 2.638, 2.332], [3.934, 2.811, 10.372], [3.491, 2.452, 5.367], [1.678, 10.122, 9.071], [3.699, 9.434, 2.707]], "B": [[8.987, 8.854, 0.922], [2.288, 7.615, 9.288], [10.789, 3.619, 3.353], [10.991, 0.765, 1.121], [1.849, 0.595, 6.623], [1.233, 2.666, 10.998], [9.959, 10.241, 2.717], [7.265, 1.843, 3.828], [2.883, 5.182, 9.506]], "O": [[9.358, 2.279, 6.813], [3.712, 3.046, 3.71], [1.065, 3.552, 3.163], [2.667, 8.139, 2.53], [1.119, 8.36, 9.213], [10.706, 1.949, 9.027], [3.428, 8.307, 8.978], [4.742, 6.783, 0.771], [4.628, 9.587, 7.055], [8.206, 0.834, 3.815], [3.699, 6.083, 4.992], [0.362, 3.948, 7.445], [2.401, 8.44, 5.535], [7.207, 6.327, 10.007], [5.057, 2.439, 9.182], [6.566, 1.291, 7.285], [8.664, 4.683, 6.106], [7.843, 8.078, 0.636], [8.935, 9.669, 2.005], [0.857, 1.484, 6.743], [2.79, 4.497, 8.336], [2.561, 10.718, 10.36], [1.485, 6.142, 4.074], [7.169, 6.047, 1.672], [6.222, 8.384, 8.783], [4.698, 6.926, 7.208], [10.307, 3.167, 4.603], [7.46, 6.477, 7.441], [3.23, 10.924, 2.148], [5.837, 7.584, 4.884], [10.916, 10.401, 9.231], [4.038, 1.941, 0.852], [10.952, 11.047, 2.22], [2.025, 10.511, 7.353], [9.945, 4.074, 2.425], [2.32, 3.82, 5.68], [6.06, 5.165, 5.701], [10.095, 8.744, 0.196], [8.956, 8.079, 8.837], [1.095, 1.492, 0.869], [7.556, 2.838, 4.755], [2.246, 2.419, 10.139], [2.995, 5.328, 2.165], [0.497, 6.356, 1.372], [5.55, 8.758, 2.532], [1.639, 6.174, 6.674], [4.42, 9.803, 4.393], [2.24, 6.348, 9.723], [3.66, 4.665, 10.565], [9.384, 5.564, 0.087], [9.969, 0.8, 0.222], [6.18, 1.848, 3.058], [6.755, 3.855, 7.803], [4.595, 2.744, 6.597], [8.739, 10.744, 6.268], [8.558, 0.452, 9.056], [0.53, 3.754, 0.087], [2.833, 0.714, 5.641], [5.182, 4.132, 1.486], [9.916, 10.034, 4.067], [7.227, 9.643, 4.466]], "Si": [[7.516, 7.362, 8.784], [1.79, 4.601, 7.022], [8.523, 10.579, 4.711], [8.034, 6.285, 0.343], [5.835, 8.998, 4.158], [5.711, 2.567, 7.728], [10.874, 2.445, 7.513], [4.212, 5.304, 1.06], [9.988, 0.642, 9.678], [7.242, 5.018, 6.81], [5.102, 6.431, 5.717], [2.259, 6.872, 5.32], [8.957, 3.257, 5.431], [4.79, 8.34, 8.024]]}}, "structure_relaxed_by_dft": {"cubic_cell_side_angstrom": 11.039, "positions_angstrom": {"Al": [[1.779, 6.719, 2.358], [10.671, 4.912, 1.038], [3.355, 9.887, 5.899], [10.371, 8.642, 9.554], [2.789, 0.631, 0.71], [6.171, 7.48, 1.475], [2.457, 4.421, 3.747], [8.145, 0.796, 7.416], [4.821, 2.629, 2.332], [3.934, 2.805, 10.355], [3.474, 2.443, 5.35], [1.67, 10.109, 9.059], [3.698, 9.428, 2.706]], "B": [[8.97, 8.836, 0.917], [2.282, 7.604, 9.259], [10.797, 3.608, 3.347], [10.97, 0.761, 1.131], [1.833, 0.6, 6.611], [1.233, 2.664, 10.962], [9.943, 10.211, 2.721], [7.254, 1.815, 3.821], [2.883, 5.174, 9.496]], "O": [[9.332, 2.275, 6.809], [3.722, 3.051, 3.708], [1.095, 3.545, 3.174], [2.671, 8.13, 2.542], [1.11, 8.347, 9.181], [10.685, 1.947, 9.024], [3.417, 8.303, 8.942], [4.74, 6.779, 0.761], [4.63, 9.578, 7.025], [8.2, 0.807, 3.824], [3.665, 6.05, 4.965], [0.359, 3.952, 7.449], [2.398, 8.435, 5.528], [7.184, 6.3, 9.978], [5.066, 2.437, 9.174], [6.556, 1.288, 7.246], [8.655, 4.676, 6.087], [7.822, 8.054, 0.636], [8.912, 9.648, 2.005], [0.846, 1.491, 6.736], [2.797, 4.49, 8.322], [2.552, 10.692, 10.358], [1.461, 6.142, 4.058], [7.14, 6.031, 1.675], [6.201, 8.364, 8.768], [4.674, 6.913, 7.172], [10.298, 3.153, 4.595], [7.431, 6.469, 7.412], [3.216, 10.921, 2.162], [5.8, 7.551, 4.834], [10.892, 10.389, 9.229], [4.033, 1.942, 0.853], [10.938, 11.025, 2.236], [2.023, 10.501, 7.349], [9.953, 4.059, 2.409], [2.316, 3.813, 5.675], [6.045, 5.144, 5.668], [10.08, 8.727, 0.192], [8.932, 8.067, 8.819], [1.094, 1.49, 0.858], [7.55, 2.823, 4.735], [2.251, 2.413, 10.104], [2.997, 5.335, 2.169], [0.51, 6.346, 1.35], [5.543, 8.767, 2.519], [1.634, 6.171, 6.665], [4.409, 9.797, 4.387], [2.249, 6.343, 9.71], [3.657, 4.651, 10.558], [9.362, 5.544, 0.077], [9.943, 0.803, 0.239], [6.166, 1.811, 3.05], [6.743, 3.848, 7.778], [4.569, 2.734, 6.589], [8.748, 10.714, 6.285], [8.524, 0.458, 9.056], [0.531, 3.752, 0.07], [2.819, 0.714, 5.621], [5.184, 4.128, 1.5], [9.902, 9.982, 4.069], [7.212, 9.612, 4.506]], "Si": [[7.495, 7.344, 8.761], [1.79, 4.597, 7.016], [8.521, 10.537, 4.729], [8.006, 6.253, 0.341], [5.822, 8.986, 4.153], [5.7, 2.559, 7.707], [10.845, 2.45, 7.511], [4.213, 5.299, 1.063], [9.958, 0.645, 9.676], [7.228, 5.009, 6.781], [5.077, 6.404, 5.684], [2.234, 6.87, 5.304], [8.946, 3.246, 5.417], [4.78, 8.328, 7.993]]}}, "run_times": ["melt and quench on the learned potential PET-MAD-S 1.6 (with VASP's single points, to correct its pressure), 6 runs (97 to 100 atoms): 3,835 to 11,062 s each on 4 vCPUs (AMD EPYC, Intel Xeon).", "r²SCAN+rVV10 relaxation in VASP, 6 runs (97 to 100 atoms): 199 to 364 s each on 16 vCPUs (AMD EPYC, Intel Xeon).", "r²SCAN response to a field in VASP, 4 runs (97 atoms): 756 to 1,311 s each on 16 vCPUs (AMD EPYC, Intel Xeon).", "r²SCAN response to a field in VASP (again, by damped steps, as the Born charges had missed their sum rule), 3 runs (97 atoms): 699 to 2,319 s each on 16 vCPUs (AMD EPYC, Intel Xeon).", "r²SCAN+rVV10 force constants in VASP, 4 runs (97 atoms): 386 to 574 s each on 16 vCPUs (AMD EPYC, Intel Xeon).", "r²SCAN+rVV10 elastic constants in VASP, 6 runs (97 to 100 atoms): 607 to 1,090 s each on 16 vCPUs (AMD EPYC, Intel Xeon).", "HSE06 levels in VASP, 4 runs (97 atoms): 98 to 207 s each on 16 vCPUs (AMD EPYC).", "r²SCAN optical spectrum in VASP, 4 runs (97 atoms): 514 to 593 s each on 16 vCPUs (AMD EPYC, Intel Xeon)."]}